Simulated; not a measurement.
{"formula": "Ti2CrNi", "space_group": "P4/mmm", "property": "electric field gradients and quadrupole couplings", "method": {"name": "r²SCAN", "program": "our DFT code", "known_error": "In our tests on 74 crystals, none a known magnet or with a U, 83 quadrupole couplings lay typically 10% from the measured ones, but small ones can be far off, and in four salts with nearly degenerate d orbitals Fe's Mössbauer splittings were mostly 1.6 to 3 times too large."}, "notes": ["The gradients are for atoms at rest. Vzz is the tensor's principal value of largest size. A coupling is the size of eQVzz/h, for the isotope's tabulated quadrupole moment Q (Stone, IAEA, INDC(NDS)-0833, 2021).", "The gradient at Ni is less sure than the known error says. In our repeats of gradients over 0.3 × 10²¹ V/m² that passed our other checks, our DFT code's and VASP's sizes differed by over a quarter at 17 of 48 sites of Ni and 12 of 44 of Ir, against 4% of all others.", "The gradients are those of the magnetic state, whose order, uneven filling of the orbitals or slight distortion can give a site a gradient or an asymmetry that the structure's symmetry forbids. Where it makes a site's atoms differ, the largest is given. An NQR line leaves out the hyperfine field of that order, which would split it.", "The remaining notes are on the crystal's structure and ground state.", "r²SCAN puts the magnetic metals Cr, Fe and Co too low in energy beside many of their compounds, so one that has been made can seem unstable, most of all where that element is among its competing phases.", "r²SCAN can give a metal moments that are too large, or that the real one lacks, and can choose the wrong order."], "caution": "Some of these results are doubtful; see the notes after them.", "structure": {"cell": {"a": 3.024, "c": 6}, "sites": [["Ti", "2g", 0, 0, 0.2491], ["Cr", "1c", 0.5, 0.5, 0], ["Ni", "1d", 0.5, 0.5, 0.5]], "relaxed_in": "r²SCAN", "starting_structure": "a calculated one from the Alexandria database"}, "values": {"sites": {"Ti": {"Vzz_1e21_V_per_m2": 1.15, "asymmetry": 0.0, "Vzz_axis": "along c", "isotope": "49Ti", "quadrupole_coupling_size_MHz": 6.89, "highest_NQR_line_MHz": 1.48}, "Cr": {"Vzz_1e21_V_per_m2": 3.25, "asymmetry": 0.0, "isotope": "53Cr", "quadrupole_coupling_size_MHz": 11.8, "highest_NQR_line_MHz": 5.9}, "Ni": {"Vzz_1e21_V_per_m2": -2.32, "asymmetry": 0.0, "isotope": "61Ni", "quadrupole_coupling_size_MHz": 9.08, "highest_NQR_line_MHz": 4.54}}}, "ground_state": {"method": "r²SCAN", "program": "our DFT code", "energy_above_hull_meV_per_atom": 36, "magnetic_order": "ferromagnetic"}, "notes_on_the_results": {"notes": ["At Cr and Ni, a coarser mesh of k-points may change the gradient by up to a quarter, or by 0.04 × 10²¹ V/m² where it is small."]}, "run_times": {"this_property": ["Our DFT code, r²SCAN single point with electric field gradients, 2 runs (4 atoms, spin-polarised): 50 s (7,056 k-points) and 90 s (17,576 k-points) on 16 vCPUs (AMD EPYC)."]}}